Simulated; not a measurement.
{"formula": "C16H22N2", "space_group": "P-1", "property": "relaxed structure and formation energy", "method": {"name": "r²SCAN+rVV10", "program": "dft", "known_error": "On molecular and organic crystals with hydrogen in our tests, none with a Hubbard U, it put 14 formation energies 0.1 eV per atom below their measured enthalpies, and made volumes 5% too small, on average. Its competing phases and elements may have used any of our builds. Put on one zero, their energies agreed within 0.13 meV per atom in nine of ten, but about one magnetic run in fifty ended in another state."}, "notes": ["The hull is built from a list of measured and predicted phases of these elements, in the same method. Most of those were relaxed by a learned potential and then loosely by DFT, which in a few left the potential's cell as it was.", "The formation energy leaves out zero-point energy, which matters with so much hydrogen, and in our tests those of compounds rich in N–H bonds lay 0.06 to 0.19 eV per atom below their measured enthalpies.", "The cohesive energy is relative to free atoms, and not to free molecules.", "An organic compound can lie far above the hull and still keep, since its bonds change only over high barriers.", "The groups are judged by their atoms' distances, and leave out bonds to metals.", "A label such as C1 counts that element's sites, in the structure's order.", "The formation energy is relative to graphite, H₂ molecules and N₂ molecules.", "Our list of phases has no other structure of this formula, so none was compared.", "In a crystal of molecules, the gap in r²SCAN+rVV10 was typically 35 to 45% narrower than by G₀W₀ in our tests."], "structure": {"cell": {"a": 7.819, "b": 8.738, "c": 10.402, "alpha": 68.63, "beta": 75.64, "gamma": 80.46}, "sites": [["C", "2i", 0.0437, 0.2941, 0.3533], ["C", "2i", 0.0495, 0.7755, 0.8088], ["C", "2i", 0.0804, 0.31, 0.2078], ["C", "2i", 0.0749, 0.8071, 0.9345], ["C", "2i", 0.1473, 0.359, 0.4087], ["C", "2i", 0.1559, 0.8369, 0.6771], ["C", "2i", 0.2247, 0.3962, 0.1177], ["C", "2i", 0.2539, 0.8776, 0.9019], ["C", "2i", 0.2914, 0.4411, 0.3172], ["C", "2i", 0.2716, 0.3963, 0.7297], ["C", "2i", 0.2846, 0.0155, 0.7575], ["C", "2i", 0.304, 0.9414, 0.6412], ["C", "2i", 0.3292, 0.4598, 0.1732], ["C", "2i", 0.385, 0.2473, 0.8054], ["C", "2i", 0.3959, 0.9901, 0.2266], ["C", "2i", 0.4394, 0.1185, 0.7315], ["H", "2i", 0.0317, 0.1048, 0.0362], ["H", "2i", 0.0671, 0.6943, 0.0268], ["H", "2i", 0.1167, 0.3461, 0.5195], ["H", "2i", 0.1308, 0.9766, 0.2531], ["H", "2i", 0.1576, 0.8279, 0.4732], ["H", "2i", 0.1423, 0.3637, 0.7304], ["H", "2i", 0.1635, 0.1003, 0.7533], ["H", "2i", 0.2547, 0.4128, 0.0061], ["H", "2i", 0.2478, 0.8072, 0.241], ["H", "2i", 0.2464, 0.4918, 0.7782], ["H", "2i", 0.2611, 0.9227, 0.9856], ["H", "2i", 0.3034, 0.0397, 0.5392], ["H", "2i", 0.3143, 0.1886, 0.9136], ["H", "2i", 0.3367, 0.4524, 0.6194], ["H", "2i", 0.3762, 0.4908, 0.3578], ["H", "2i", 0.3601, 0.7783, 0.9017], ["H", "2i", 0.3705, 0.0911, 0.2689], ["H", "2i", 0.4421, 0.5253, 0.1042], ["H", "2i", 0.4192, 0.0477, 0.1112], ["H", "2i", 0.4318, 0.8678, 0.631], ["H", "2i", 0.4738, 0.1853, 0.6173], ["H", "2i", 0.5034, 0.2895, 0.8157], ["N", "2i", 0.1016, 0.7941, 0.5804], ["N", "2i", 0.2368, 0.898, 0.2826]], "relaxed_in": "r²SCAN+rVV10", "before_relaxation": {"source": "a measured one from the Crystallography Open Database", "space_group": "P-1", "cell": {"a": 7.966, "b": 8.911, "c": 10.732, "alpha": 69.59, "beta": 75.78, "gamma": 80.87}, "sites": [["C", "2i", 0.0338, 0.2913, 0.3517], ["C", "2i", 0.0586, 0.7794, 0.8033], ["C", "2i", 0.0682, 0.3056, 0.2128], ["C", "2i", 0.0826, 0.8106, 0.9258], ["C", "2i", 0.1347, 0.3563, 0.4052], ["C", "2i", 0.1612, 0.8389, 0.679], ["C", "2i", 0.2104, 0.3901, 0.1258], ["C", "2i", 0.2575, 0.8819, 0.8955], ["C", "2i", 0.2749, 0.4365, 0.3176], ["C", "2i", 0.2781, 0.3857, 0.7318], ["C", "2i", 0.2899, 0.0148, 0.7572], ["C", "2i", 0.307, 0.9427, 0.6441], ["C", "2i", 0.3103, 0.4533, 0.1798], ["C", "2i", 0.3908, 0.2434, 0.8025], ["C", "2i", 0.3946, 0.9888, 0.231], ["C", "2i", 0.4419, 0.1151, 0.7328], ["H", "2i", 0.0113, 0.1151, 0.0488], ["H", "2i", 0.0795, 0.711, 0.0013], ["H", "2i", 0.109, 0.3463, 0.4969], ["H", "2i", 0.1398, 0.9467, 0.2724], ["H", "2i", 0.1554, 0.8203, 0.4986], ["H", "2i", 0.1724, 0.3496, 0.7287], ["H", "2i", 0.1849, 0.089, 0.7545], ["H", "2i", 0.2362, 0.4028, 0.0336], ["H", "2i", 0.2476, 0.7991, 0.3341], ["H", "2i", 0.2513, 0.4611, 0.781], ["H", "2i", 0.2593, 0.9255, 0.9662], ["H", "2i", 0.3032, 0.028, 0.5586], ["H", "2i", 0.3291, 0.1947, 0.8948], ["H", "2i", 0.3392, 0.4367, 0.641], ["H", "2i", 0.3463, 0.4797, 0.351], ["H", "2i", 0.3506, 0.797, 0.8967], ["H", "2i", 0.3785, 0.0784, 0.2655], ["H", "2i", 0.4044, 0.5091, 0.1227], ["H", "2i", 0.4093, 0.0322, 0.1329], ["H", "2i", 0.4173, 0.8794, 0.6344], ["H", "2i", 0.4698, 0.1723, 0.6349], ["H", "2i", 0.4957, 0.2817, 0.8072], ["N", "2i", 0.1081, 0.7963, 0.5835], ["N", "2i", 0.2393, 0.8992, 0.2869]]}}, "values": {"formation_energy_eV_per_atom": -0.108, "energy_above_hull_meV_per_atom": 94, "cohesive_energy_eV_per_atom": 4.72, "band_gap_eV": 3.43, "gap_is_direct": false, "least_direct_gap_eV": 3.52, "density_g_per_cm3": 1.26, "volume_Å3_per_atom": 7.99, "magnetic_order": "none", "covalent_groups_of_non_metals_per_formula_unit": {"C16H22N2": 1}, "dimensions_of_bonding": 0, "is_polar": false, "nearest_neighbours_Å": {"H–N": 1.02, "C–H": 1.08, "C–N": 1.37, "C–C": 1.38}, "neighbours": {"C1 and C6": "1 N at 1.37 Å and 2 C at 1.38 to 1.48 Å", "C2 and C3": "3 C at 1.38 to 1.50 Å", "C4, C8, C12 and C14": "2 H at 1.09 to 1.10 Å (105 to 107° apart) and 2 C at 1.48 to 1.54 Å (C–C–C 109 to 114°)", "C5, C7, C9 and C13": "1 H at 1.08 Å and 2 C at 1.39 to 1.41 Å (C–C–C 118 to 121°)", "C10": "3 H at 1.09 Å and 1 C at 1.52 Å", "C11 and C16": "1 H at 1.10 Å and 3 C at 1.52 to 1.54 Å", "C15": "2 H at 1.09 and 1.10 Å (106° apart), 1 N at 1.47 Å and 1 C at 1.52 Å (N–C–C 112°)", "H1, H2, H3, H6, H7, H8, H10, H11, H12, H13, H14, H15, H16, H17, H18, H19, H20, H21 and H22": "1 C at 1.08 to 1.10 Å", "H4 and H9": "1 N at 1.02 Å", "H5": "1 N at 1.04 Å, facing 1 N at 1.82 Å (N–H···N 175°)", "N1": "1 H at 1.04 Å and 2 C at 1.37 Å (C–N–C 109°)", "N2": "2 H at 1.02 Å (107° apart) and 1 C at 1.47 Å"}, "lowest_mixture_of_other_formulas": [{"formula": "CH4", "space_group": "I-43m", "share_of_atoms": 0.5, "formation_energy_eV_per_atom": -0.258, "structure_is_from": "the Materials Project"}, {"formula": "C", "share_of_atoms": 0.3}, {"formula": "NH3", "space_group": "P2_13", "share_of_atoms": 0.2, "formation_energy_eV_per_atom": -0.365, "structure_is_from": "the Materials Project"}], "energy_above_that_mixture_meV_per_atom": 94}, "measured": ["The calculation began from the structure of COD 2200459 (Acta Crystallographica E, 2001, doi:10.1107/S1600536801008984)."], "notes_on_the_results": {"notes": ["DFT reaches this structure both by itself and after a learned potential has taken the relaxation's first steps. No distortion of lower symmetry was looked for, except any that an order of spins or orbitals brings, so the crystal may be unstable against one.", "Its volume ends 7% smaller than in the measured structure from which it began. The calculation leaves out thermal and zero-point expansion.", "The strongest bonds, judged by their lengths, form separate C₁₆H₂₂N₂ groups, and the shortest contact between those is H–N at 1.82 Å. Between atoms other than H it is N–N at 2.86 Å.", "No moments survive from a start with parallel spins.", "The band gap is indirect, from the zone-boundary point k = (0.5, 0, 0.5) to the zone-boundary point k = (0, 0.5, 0). The least direct gap lies at the zone-boundary point k = (0.5, 0, 0.5). Here k is in the reciprocal axes of the conventional cell."]}, "run_times": {"relaxation_and_ground_state": ["The learned potential PET-MAD, first guess at the structure, which DFT may not use (80 atoms): 50 s on 4 vCPUs (Intel Xeon).", "r²SCAN+rVV10 single point, 2 runs (80 atoms, 18 k-points, spin-polarised): 15 to 18 s each on 16 vCPUs.", "r²SCAN+rVV10 relaxation, 3 runs (80 atoms): from 26 s (12 k-points, 12 steps) to 35 s (18 k-points, 14 steps) on 16 vCPUs (AMD EPYC), summing to 87 s.", "r²SCAN+rVV10 single point with band energies, 2 runs (80 atoms, 18 k-points): 13 s (bands at 44 k-points) and 23 s (bands at 78 k-points) on 16 vCPUs (AMD EPYC).", "Together these used 45 vCPU-minutes."]}}